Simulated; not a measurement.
{"material": "HfGe on c-BN(001)", "family": "contacts to nitride semiconductors", "design": {"semiconductor": "c-BN", "face": "(001)", "contact": "HfGe"}, "name": "HfGe on c-BN(001)", "semiconductor": "c-BN", "semiconductor_face": "(001)", "contact": "HfGe", "contact_structure": "FeB type", "contact_space_group": "Pnma", "spin": "none, so any magnetic order is left out", "terminating_element": null, "segregated_element": null, "method": "Periodic cells of alternating semiconductor and contact, each with two interfaces and its own orientation of the contact, which takes the strain. The learned potential PET-MAD chose each cell's endings and arrangement. Our DFT code then relaxed all but the semiconductor's middle in r²SCAN (PAW, 480 eV). A barrier joins r²SCAN's Fermi level to the bulk's HSE06 band edges through the electrostatic potential in that middle, with spin–orbit coupling in the valence edge. It and the interface energy are means of the cell's two interfaces. The interface energy is against the bulk semiconductor and the strained contact, whose strain energy is the learned potential's, at the chemical potentials given, which are in the middle of any range that is left free, and against the pure element for any added atoms. That with no reservoir has each cell at the potentials that favour it least, of those that the two crystals allow. A relaxation has settled once its forces are under 0.12 eV/Å and the next step promises under 0.03 eV, or once they are under 0.35 eV/Å and two steps have gained under 0.03 eV.", "check_against_measurements": {"summary": "This method failed its comparison with measurements on such contacts. Against published electron barriers of 13 contacts on GaN and AlN, it was 1.16 eV off (root mean square), though studies of n-type and p-type layers differ by more than that among themselves. Within one study, the difference between two contacts was 1.00 eV off, which is worse than the 0.42 eV of predicting none. AlGaN₂, BN, most compounds and interface energies are unchecked. That comparison came before the search was made to favour stoichiometric faces, and a rerun of most of its cases was still worse than predicting none. The calculated gaps of GaN and AlN are 3.15 and 5.61 eV, against a measured 3.43 (Liu et al., MRS Proceedings) and 6.02 (Physical Review B 82, 075208, 2010). So these values are this method's, and aren't known to be a real contact's.", "properties": {}}, "notes": ["with one cell, the barrier is that of the arrangement found, and another search could give a different one", "every interface is clean and at 0 K; the search lets the outer 3 to 4 Å of each crystal mix, which for a reactive metal can take up most or all of the contact, as that may be only 11 Å thick", "the search is short and can miss the lowest arrangement, and the barriers have no image lowering or band bending", "the k-mesh is shifted to leave out the zone's centre, so states at a band's very edge aren't sampled; a negative barrier means that the Fermi level lies in the band, and its size is rough", "VASP supplied the band edges' small steps from the k-mesh to the true extrema, and the spin–orbit shift", "in choosing the cells, any more or less N than a stoichiometric face has was priced at whichever end of the semiconductor's range of chemical potentials favours it least"], "caution": "Some of these results are doubtful; see the notes after them.", "electron_barrier_eV": 3.38, "hole_barrier_eV": 2.4, "hse06_band_gap_eV": 5.78, "interface_energy_J_per_m2": 2.01, "interface_energy_with_no_reservoir_J_per_m2": 3.92, "values_are": "means over the cells", "cells_without_a_result": 0, "barrier_standard_error_eV": 0.27, "barrier_standard_error_is": "from the 0.27 eV by which such a contact's cells usually scatter", "chemical_potentials_against_the_elements_eV": {"B": -1.32, "N": -1.32, "Hf": -0.69, "Ge": -0.69}, "cells": [{"contact_face": "(100)", "contact_strains_percent": [-2.0, -4.2], "area_angstrom2": 39.2, "formula": "B54Ge16Hf20N59", "electron_barrier_eV": 3.38, "hole_barrier_eV": 2.4, "interface_energy_J_per_m2": 2.01, "rough_electron_barriers_at_the_semiconductors_upper_and_lower_faces_from_the_field_in_its_middle_eV": [3.49, 3.26], "k_mesh": [6, 4, 1], "largest_force_eV_per_angstrom": 0.323, "relaxation_settled": true, "thickest_mixed_layer_angstrom": 0.0, "contact_atoms": 36, "contact_atoms_over_3.6_angstrom_from_the_semiconductors": 23, "structure_from_the_learned_potential": {"lattice_angstrom": [[5.11, 0.0, 0.0], [0.0, 7.665, 0.0], [1.404, -1.488, 33.641]], "species": ["Ge", "Ge", "Ge", "Ge", "Hf", "Hf", "Hf", "Hf", "N", "N", "N", "N", "N", "B", "B", "B", "B", "B", "B", "N", "N", "N", "N", "N", "N", "B", "B", "B", "B", "B", "B", "N", "N", "N", "N", "N", "N", "B", "B", "B", "B", "B", "B", "N", "N", "N", "N", "N", "N", "B", "B", "B", "B", "B", "B", "N", "N", "N", "N", "N", "N", "B", "B", "B", "B", "B", "B", "N", "N", "N", "N", "N", "N", "B", "B", "B", "B", "B", "B", "N", "N", "N", "N", "N", "N", "B", "B", "B", "B", "B", "B", "N", "N", "N", "N", "N", "N", "B", "B", "B", "B", "B", "B", "N", "N", "N", "N", "N", "N", "B", "B", "B", "B", "B", "B", "N", "N", "N", "N", "N", "N", "Hf", "Hf", "Hf", "Hf", "Ge", "Ge", "Ge", "Ge", "Hf", "Hf", "Hf", "Hf", "Ge", "Ge", "Ge", "Ge", "Hf", "Hf", "Hf", "Hf", "Ge", "Ge", "Ge", "Ge", "Hf", "Hf", "Hf", "Hf"], "cartesian_positions_angstrom": [[4.015, 5.266, -11.728], [4.066, 1.492, -11.658], [2.29, 7.186, -11.28], [2.337, 3.501, -11.047], [4.978, 7.133, -9.975], [5.086, 3.388, -9.722], [2.506, 1.352, -9.315], [2.284, 5.681, -9.067], [0.276, 5.183, -8.695], [3.79, 7.546, -8.186], [1.308, 7.539, -8.174], [3.826, 2.638, -8.151], [1.261, 2.626, -8.126], [-0.002, 7.632, -7.283], [5.098, 2.547, -7.264], [2.555, 2.654, -7.261], [4.802, 5.127, -7.247], [2.564, 7.623, -7.233], [2.981, 5.099, -6.948], [5.103, 1.262, -6.363], [5.095, 6.386, -6.333], [2.557, 1.278, -6.341], [5.099, 3.836, -6.337], [2.55, 3.845, -6.278], [2.547, 6.381, -6.269], [3.836, 1.271, -5.433], [1.273, 1.277, -5.438], [1.259, 3.853, -5.419], [1.265, 6.367, -5.411], [3.86, 3.815, -5.378], [3.854, 6.403, -5.375], [1.274, 2.555, -4.529], [1.272, 0.001, -4.53], [3.835, 2.539, -4.515], [1.268, 5.107, -4.51], [3.832, 0.006, -4.512], [3.841, 5.11, -4.498], [2.552, 0.002, -3.604], [2.555, 2.553, -3.605], [2.552, 5.109, -3.598], [5.112, 0.002, -3.606], [5.112, 2.554, -3.607], [5.115, 5.109, -3.594], [2.555, 1.278, -2.71], [2.555, 3.832, -2.71], [2.555, 6.387, -2.71], [5.11, 1.278, -2.71], [5.11, 3.832, -2.71], [5.11, 6.387, -2.71], [3.832, 6.387, -1.807], [3.832, 1.278, -1.807], [3.832, 3.832, -1.807], [1.278, 6.387, -1.807], [1.278, 1.278, -1.807], [1.278, 3.832, -1.807], [3.832, 7.665, -0.903], [3.832, 2.555, -0.903], [3.832, 5.11, -0.903], [1.278, 7.665, -0.903], [1.278, 2.555, -0.903], [1.278, 5.11, -0.903], [0.0, 5.11, 0.0], [0.0, 0.0, 0.0], [0.0, 2.555, 0.0], [2.555, 5.11, 0.0], [2.555, 0.0, 0.0], [2.555, 2.555, 0.0], [0.0, 6.387, 0.903], [0.0, 1.278, 0.903], [0.0, 3.832, 0.903], [2.555, 6.387, 0.903], [2.555, 1.278, 0.903], [2.555, 3.832, 0.903], [1.278, 3.832, 1.807], [1.278, 6.387, 1.807], [1.278, 1.278, 1.807], [3.832, 3.832, 1.807], [3.832, 6.387, 1.807], [3.832, 1.278, 1.807], [1.278, 5.11, 2.71], [1.278, 7.665, 2.71], [1.278, 2.555, 2.71], [3.832, 5.11, 2.71], [3.832, 7.665, 2.71], [3.832, 2.555, 2.71], [2.555, 2.56, 3.603], [2.558, 5.107, 3.603], [2.554, -0.002, 3.603], [0.001, 2.558, 3.603], [-0.001, 5.106, 3.602], [0.002, -0.0, 3.603], [2.552, 1.285, 4.499], [5.111, 1.286, 4.499], [5.111, 6.377, 4.5], [2.555, 6.378, 4.503], [5.112, 3.833, 4.51], [2.556, 3.833, 4.509], [3.834, 1.279, 5.39], [3.835, 6.384, 5.391], [1.277, 1.288, 5.396], [3.834, 3.831, 5.4], [1.278, 6.378, 5.398], [1.28, 3.831, 5.418], [3.829, 7.663, 6.259], [1.275, 0.001, 6.274], [3.836, 2.576, 6.316], [3.838, 5.087, 6.315], [1.28, 2.564, 6.325], [1.278, 5.1, 6.325], [2.53, 7.663, 7.174], [0.02, -0.002, 7.18], [2.594, 5.114, 7.239], [5.079, 5.112, 7.24], [2.596, 2.553, 7.242], [5.077, 2.554, 7.242], [2.582, 6.425, 8.064], [2.587, 1.238, 8.062], [5.078, 6.419, 8.072], [5.073, 1.243, 8.07], [0.003, 3.834, 8.251], [2.568, 3.834, 8.257], [1.284, 2.226, 9.311], [1.284, 5.436, 9.315], [3.815, 7.665, 9.35], [3.845, 3.831, 10.069], [1.078, 7.662, 11.004], [1.159, 3.825, 11.427], [2.919, 1.81, 11.635], [2.916, 5.843, 11.642], [0.162, 1.832, 12.822], [0.162, 5.822, 12.816], [2.671, 7.663, 13.701], [2.737, 3.82, 13.686], [0.266, 7.655, 14.784], [0.285, 3.829, 14.708], [3.759, 1.909, 15.354], [3.753, 5.742, 15.34], [1.327, 1.925, 16.356], [1.331, 5.725, 16.366], [3.884, 7.644, 17.311], [3.883, 3.842, 17.302], [1.213, 7.654, 18.307], [1.202, 3.824, 18.316], [2.826, 1.905, 18.902], [2.828, 5.752, 18.965], [0.135, 1.889, 19.954], [0.162, 5.753, 19.973], [2.741, 7.725, 20.884], [2.696, 3.777, 20.827]]}, "structure_relaxed_in_r2scan": {"lattice_angstrom": [[5.11, 0.0, 0.0], [0.0, 7.665, 0.0], [1.478, -1.438, 33.766]], "species": ["Ge", "Ge", "Ge", "Ge", "Hf", "Hf", "Hf", "Hf", "N", "N", "N", "N", "N", "B", "B", "B", "B", "B", "B", "N", "N", "N", "N", "N", "N", "B", "B", "B", "B", "B", "B", "N", "N", "N", "N", "N", "N", "B", "B", "B", "B", "B", "B", "N", "N", "N", "N", "N", "N", "B", "B", "B", "B", "B", "B", "N", "N", "N", "N", "N", "N", "B", "B", "B", "B", "B", "B", "N", "N", "N", "N", "N", "N", "B", "B", "B", "B", "B", "B", "N", "N", "N", "N", "N", "N", "B", "B", "B", "B", "B", "B", "N", "N", "N", "N", "N", "N", "B", "B", "B", "B", "B", "B", "N", "N", "N", "N", "N", "N", "B", "B", "B", "B", "B", "B", "N", "N", "N", "N", "N", "N", "Hf", "Hf", "Hf", "Hf", "Ge", "Ge", "Ge", "Ge", "Hf", "Hf", "Hf", "Hf", "Ge", "Ge", "Ge", "Ge", "Hf", "Hf", "Hf", "Hf", "Ge", "Ge", "Ge", "Ge", "Hf", "Hf", "Hf", "Hf"], "cartesian_positions_angstrom": [[4.038, 5.227, -11.756], [4.045, 1.447, -11.662], [2.284, 7.139, -11.254], [2.321, 3.458, -11.112], [4.922, 7.041, -9.945], [5.026, 3.4, -9.773], [2.501, 1.353, -9.264], [2.278, 5.541, -9.055], [0.216, 5.189, -8.714], [3.785, 7.537, -8.186], [1.306, 7.527, -8.192], [3.818, 2.663, -8.156], [1.256, 2.655, -8.16], [-0.002, 7.63, -7.302], [5.102, 2.565, -7.276], [2.547, 2.668, -7.248], [4.822, 5.128, -7.246], [2.552, 7.595, -7.232], [2.899, 5.102, -6.958], [5.108, 1.261, -6.384], [5.094, 6.39, -6.344], [2.551, 1.279, -6.36], [5.088, 3.848, -6.336], [2.546, 3.841, -6.256], [2.55, 6.382, -6.25], [3.836, 1.271, -5.46], [1.27, 1.276, -5.456], [1.251, 3.85, -5.416], [1.259, 6.378, -5.409], [3.849, 3.812, -5.379], [3.851, 6.405, -5.378], [1.28, 2.555, -4.531], [1.262, 0.004, -4.524], [3.852, 2.538, -4.52], [1.262, 5.113, -4.504], [3.832, 0.01, -4.512], [3.839, 5.11, -4.496], [2.545, 0.005, -3.616], [2.564, 2.549, -3.622], [2.552, 5.11, -3.606], [5.107, 0.01, -3.61], [5.123, 2.546, -3.615], [5.105, 5.11, -3.598], [2.555, 1.278, -2.71], [2.555, 3.832, -2.71], [2.555, 6.387, -2.71], [5.11, 1.278, -2.71], [5.11, 3.832, -2.71], [5.11, 6.387, -2.71], [3.832, 6.387, -1.807], [3.832, 1.278, -1.807], [3.832, 3.832, -1.807], [1.278, 6.387, -1.807], [1.278, 1.278, -1.807], [1.278, 3.832, -1.807], [3.832, 7.665, -0.903], [3.832, 2.555, -0.903], [3.832, 5.11, -0.903], [1.278, 7.665, -0.903], [1.278, 2.555, -0.903], [1.278, 5.11, -0.903], [0.0, 5.11, 0.0], [0.0, 0.0, 0.0], [0.0, 2.555, 0.0], [2.555, 5.11, 0.0], [2.555, 0.0, 0.0], [2.555, 2.555, 0.0], [0.0, 6.387, 0.903], [0.0, 1.278, 0.903], [0.0, 3.832, 0.903], [2.555, 6.387, 0.903], [2.555, 1.278, 0.903], [2.555, 3.832, 0.903], [1.278, 3.832, 1.807], [1.278, 6.387, 1.807], [1.278, 1.278, 1.807], [3.832, 3.832, 1.807], [3.832, 6.387, 1.807], [3.832, 1.278, 1.807], [1.278, 5.11, 2.71], [1.278, 7.665, 2.71], [1.278, 2.555, 2.71], [3.832, 5.11, 2.71], [3.832, 7.665, 2.71], [3.832, 2.555, 2.71], [2.554, 2.554, 3.614], [2.554, 5.111, 3.614], [2.553, 0.001, 3.614], [0.0, 2.556, 3.611], [0.001, 5.109, 3.611], [0.001, 0.001, 3.612], [2.544, 1.284, 4.52], [5.106, 1.286, 4.515], [5.119, 6.38, 4.513], [2.565, 6.382, 4.518], [5.116, 3.833, 4.514], [2.555, 3.833, 4.519], [3.828, 1.271, 5.411], [3.844, 6.382, 5.412], [1.267, 1.295, 5.422], [3.839, 3.827, 5.407], [1.283, 6.382, 5.415], [1.278, 3.84, 5.434], [3.835, 7.658, 6.277], [1.267, 0.004, 6.278], [3.846, 2.574, 6.319], [3.841, 5.08, 6.319], [1.285, 2.575, 6.345], [1.282, 5.106, 6.344], [2.517, 7.664, 7.171], [0.025, 0.001, 7.194], [2.612, 5.109, 7.239], [5.07, 5.108, 7.249], [2.615, 2.552, 7.24], [5.073, 2.553, 7.25], [2.594, 6.426, 8.062], [2.593, 1.236, 8.063], [5.085, 6.421, 8.093], [5.085, 1.243, 8.096], [0.02, 3.83, 8.252], [2.582, 3.831, 8.255], [1.297, 2.221, 9.286], [1.296, 5.441, 9.286], [3.795, 7.663, 9.342], [3.844, 3.831, 10.055], [1.158, 7.664, 11.051], [1.216, 3.831, 11.435], [2.987, 1.833, 11.63], [2.986, 5.829, 11.632], [0.213, 1.845, 12.883], [0.211, 5.82, 12.881], [2.749, 7.667, 13.679], [2.767, 3.831, 13.7], [0.338, 7.663, 14.824], [0.318, 3.831, 14.77], [3.75, 1.908, 15.384], [3.752, 5.756, 15.379], [1.323, 1.918, 16.453], [1.329, 5.742, 16.453], [3.894, 7.661, 17.332], [3.894, 3.837, 17.312], [1.216, 7.663, 18.398], [1.208, 3.829, 18.389], [2.882, 1.911, 18.97], [2.871, 5.767, 18.997], [0.196, 1.905, 20.096], [0.196, 5.749, 20.085], [2.782, 7.71, 20.941], [2.769, 3.813, 20.855]]}}], "notes_on_the_results": {"notes": ["in cell 1 the two interfaces together hold much more N than the semiconductor's formula gives, as the search could add and remove atoms; a real contact with less N to draw on could have another barrier", "the search could add or remove atoms at the chemical potentials given, as if from a reservoir, and the interface energy includes what that gained; had the two crystals been their only source, with pure elements left over, the same cells would give 3.92 J/m², or less if those elements reacted in turn"]}, "run_times": ["structure search with the learned potential PET-MAD, 2 runs (143 to 149 atoms): 951 to 1,085 s each on 16 vCPUs (AMD EPYC).", "r²SCAN relaxation in our DFT code (149 atoms): 406 s on 16 vCPUs (AMD EPYC).", "r²SCAN single point in our DFT code (149 atoms): 1,046 s on 16 vCPUs (Intel Xeon)."]}